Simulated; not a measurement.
{"formula": "Ba3Sr4Au4", "space_group": "Immm", "property": "electric field gradients and quadrupole couplings", "method": {"name": "r²SCAN", "program": "dft", "known_error": "In our tests on 74 crystals, 83 quadrupole couplings of various elements lay typically 10% from the measured ones, and within 25% four times in five, though small ones can be far off."}, "notes": ["The gradients are for atoms at rest. Vzz is the tensor's principal value of largest size. A coupling is the size of eQVzz/h, for the isotope's tabulated quadrupole moment Q (Stone, IAEA, INDC(NDS)-0833, 2021). A site's number counts its element's sites in the structure's order. The gradients are calculated with harder PAW data than usual, which can change the gradients at elements other than Au by about a tenth.", "Spin–orbit coupling is left out, which can move the gradients at and beside Au. In our tests it moved some heavy elements' by next to nothing, and Bi's in Bi₂Se₃ by over half."], "caution": "Some of these results are doubtful; see the notes after them.", "values": {"sites": {"Ba1": {"Vzz_1e21_V_per_m2": -5.45, "asymmetry": 0.14, "isotope": "137Ba", "quadrupole_coupling_size_MHz": 31.1, "highest_NQR_line_MHz": 15.6}, "Ba2": {"Vzz_1e21_V_per_m2": -4.16, "asymmetry": 0.9, "isotope": "137Ba", "quadrupole_coupling_size_MHz": 23.7, "highest_NQR_line_MHz": 13.4}, "Sr": {"Vzz_1e21_V_per_m2": 2.08, "asymmetry": 0.59, "isotope": "87Sr", "quadrupole_coupling_size_MHz": 15.3, "highest_NQR_line_MHz": 2.48}}}, "structure": {"cell": {"a": 4.425, "b": 9.831, "c": 18.51}, "sites": [["Ba", "2a", 0, 0, 0], ["Ba", "4j", 0.5, 0, 0.4013], ["Sr", "8l", 0, 0.3126, 0.3284], ["Au", "4h", 0, 0.2161, 0.5], ["Au", "4i", 0, 0, 0.254]], "relaxed_in": "r²SCAN", "starting_structure": "a calculated one from the Alexandria database"}, "ground_state": {"method": "r²SCAN", "program": "dft", "energy_above_hull_meV_per_atom": 55, "magnetic_order": "none"}, "notes_on_the_results": {"notes": ["At Au1, a coarser mesh of k-points changes the gradient by 10%.", "By Löwdin's projections, Au1's d orbitals hold 9.73 electrons, and dxy + dx²−y² − (dxz + dyz)/2 − dz² is 0.00, with z along the axis of Vzz; Au2's d orbitals hold 9.68 electrons, and dxy + dx²−y² − (dxz + dyz)/2 − dz² is 0.00, with z along the axis of Vzz. These counts move charge from anions to cations, so they compare only between sites with like neighbours, and to about 0.03 electron. A positive imbalance makes Vzz more positive, but uneven p orbitals, which aren't counted, often outweigh it.", "At Ba1, Ba2 and Sr, a coarser mesh of k-points may change the gradient by up to a quarter, or by 0.04 × 10²¹ V/m² where it is small.", "Where the asymmetry is near 1, Vzz's sign and axis say little.", "The remaining notes are on the crystal's structure and ground state.", "No moments are counted, by the atomic spheres and the net moment, but the run that gives the ground state's energy is spin-polarised, which the real crystal may not be. Its spin density's absolute value adds up to 0.06 μB per atom. Other results here may be for a state without spin."]}, "run_times": {"this_property": ["r²SCAN single point with electric field gradients (11 atoms, 540 k-points, 800 eV cutoff): 51 s on 16 vCPUs (AMD EPYC).", "r²SCAN single point with electric field gradients (11 atoms, 225 k-points, 800 eV cutoff): 94 s on 4 vCPUs (AMD EPYC).", "r²SCAN single point, 2 runs (11 atoms, 225 k-points, spin-polarised): 57 to 69 s each on 16 vCPUs (AMD EPYC).", "Together these used 53 vCPU-minutes."]}}